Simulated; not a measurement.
{"property": "migration barrier of a dopant or an impurity", "host": "HfO2", "host_structure": "polar orthorhombic", "guest": "C", "defect": "interstitial C", "charge": 4, "unpaired_electrons": 0, "choice_of_charge": "A rough first look in r²SCAN tried the charges +4, +2, 0 and −2. This one was taken as the lowest of those over part of the gap. It needn't be the stable one at a given Fermi level.", "definition": "The highest point of the lowest path that was found on which the guest can travel without end in at least one direction, counted from the defect's lowest form (a form is a relaxed local minimum), at a fixed charge and spin. As for diffusion in equilibrium, the path needn't pass through that form, though a guest that starts there has to get out of it first. The guest may take a host atom's site while that atom stays beside it (within 3.3 Å for the lowest form, unless the path has a lower one, and about 4.7 Å on the way, or 0.3 Å more in the larger cell). It leaves out the energy to form the defect, and any trapping at others.", "method": "Plane-wave PAW DFT in our DFT code, on the host's r²SCAN lattice, with the supercell fixed and all atoms free. Forms were relaxed from many starts and joined by climbing-image elastic bands, in r²SCAN at 420 eV, in 96 sites with one mean-value k-point. The search then went on from its low forms and hops in 288 sites with the Γ point. In all it took 184 relaxations and 166 bands in r²SCAN. r²SCAN's barrier is from single points on the deciding structures, at 520 eV with one mean-value k-point. HSE06's adds to each of those the change from r²SCAN to HSE06 in the 96-site cell, where both relaxed the forms and the bands. HSE06 had no search of its own. The barrier has no spin polarisation. Single points at 420 eV, with the searches' k-points, then tested the lowest form and the highest saddle against r²SCAN's triplet and, if that lay under 2.5 eV above, against a start with opposite spins. Warnings about magnetism can come from those. A charged cell has a uniform background, and no correction, which would nearly cancel in a barrier. There is no zero-point, thermal, spin–orbit or added dispersion term.", "known_errors": "Against measured barriers of interstitials, r²SCAN missed 13 in covalent semiconductors, mostly silicon, by 0.11 eV on average (at worst 0.75 too low); 5 of H, Li and He in TiO₂, SnO₂ and In₂O₃ by 0.42 eV on average (at worst 1.15 too low); and 10 loosely measured ones, most in nitrides, by 0.43 eV on average (at worst 1.15 too low). HSE06 did about as well. None was of a halogen or in HfO₂, ZrO₂ or Al₂O₃, and a measured barrier can include trapping or be along a harder direction. The search can miss a lower form or path. A second one, with other random starts and twice the effort, moved 3 of 97 barriers by over 0.1 eV. VASP, on the same structures, came within 0.02 eV of 18 r²SCAN barriers of closed-shell defects in hosts with a gap, on average, and 0.11 at worst.", "migration_barrier_eV": {"r2SCAN": 0.84, "HSE06": 0.88}, "r2SCAN_barrier_is_for_travel": "along [0 0 1]", "directions": {"about": "These are r²SCAN's as relaxed, and those by extent count from form A. Directions and planes are in the conventional cell, and stand for their equivalents, which together may span more dimensions than one path does. All but the lowest had a lighter search, and so are upper bounds.", "r2SCAN_barriers_by_extent_of_travel_eV": {"along [0 0 1]": 0.84, "within the (0 1 0) plane": 1.71, "in all three dimensions": 2.42}}, "path": {"about": "Structures and energies here are r²SCAN's as relaxed, before the final single points, and energies count from form A. A letter stands for all of a form's copies by symmetry, and a hop may be taken either way. Up to five of the lowest forms are listed, with those on the path. Other atoms than those named may lie well off their sites.", "forms": {"A": {"r2SCAN_energy_eV": 0.0, "is": "C between the sites. Nearest to the guest are 3 O at 1.28 Å."}, "B": {"r2SCAN_energy_eV": 0.07, "is": "C between the sites. Nearest to the guest are 3 O at 1.28 Å."}, "C": {"r2SCAN_energy_eV": 0.1, "is": "C between the sites. Nearest to the guest are 4 O at 1.36 to 1.42 Å."}, "D": {"r2SCAN_energy_eV": 0.14, "is": "C between the sites. Nearest to the guest are 4 O at 1.37 to 1.41 Å."}, "E": {"r2SCAN_energy_eV": 0.23, "is": "C between the sites. Nearest to the guest are 4 O at 1.38 to 1.41 Å."}}, "hops": [{"hop": 1, "between": ["D", "A"], "largest_moves": "O by 0.8 Å and C by 0.6 Å", "r2SCAN_energies_along_it_eV": [0.14, 0.26, 0.67, 0.23, 0.0]}, {"hop": 2, "between": ["E", "D"], "largest_moves": "C by 1.0 Å", "r2SCAN_energies_along_it_eV": [0.23, 0.84, 0.8, 0.43, 0.14], "is_the_highest": true}, {"hop": 3, "between": ["E", "B"], "largest_moves": "C by 1.3 Å", "r2SCAN_energies_along_it_eV": [0.23, 0.68, 0.6, 0.11, 0.07]}, {"hop": 4, "between": ["B", "C"], "largest_moves": "O by 0.5 Å and C by 0.5 Å", "r2SCAN_energies_along_it_eV": [0.07, 0.14, 0.32, 0.17, 0.1]}, {"hop": 5, "between": ["A", "C"], "largest_moves": "O by 0.7 Å and C by 0.5 Å", "r2SCAN_energies_along_it_eV": [0.0, 0.16, 0.47, 0.23, 0.1]}], "a_sequence_of_hops_that_repeats": [1, 2, 3, 4, 5], "at_the_highest_saddle": "Nearest to the guest are 3 O at 1.30 to 1.31 Å and 1 O at 2.04 Å."}, "r2SCAN_as_relaxed_by_sites_in_the_supercell_eV": {"96": 1.01, "288": 0.84, "96, for the larger cell's form and saddle": 1.02}, "structures": {"about": "The cells are the host's r²SCAN ones. The atoms are those within 4.5 Å of the guest, in Å from it, as r²SCAN relaxed them. The saddle needn't lie beside the lowest form.", "space_group": "Pca2_1 (29)", "conventional_cell_ang": [[5.246, 0.0, 0.0], [0.0, 5.03, 0.0], [0.0, 0.0, 5.059]], "supercell_ang": [[10.493, 0.0, 10.118], [10.493, 0.0, -10.118], [0.0, 15.091, -10.118]], "lowest_form": ["C 0.00 0.00 0.00", "O 1.23 0.34 0.10", "O -0.92 0.84 0.27", "O -0.32 -1.18 -0.39", "Hf 1.22 -0.80 -2.03", "O 0.18 0.95 -2.36", "Hf -2.20 -0.87 1.03", "Hf 0.79 2.30 1.02", "O -0.56 -1.72 2.06", "O 0.19 1.02 2.63", "O 2.23 -1.95 -0.50", "Hf -1.60 2.04 -1.82", "O -0.36 3.27 -0.42", "O -2.41 0.27 -2.37", "O -0.48 -1.73 -2.93", "Hf 0.79 -3.20 0.99", "O 2.11 -2.04 2.09", "Hf 1.06 -0.68 3.39", "Hf 3.44 -0.79 0.88", "O -3.64 0.28 0.15", "O -2.96 -2.13 -0.41", "O -2.48 0.27 2.72", "O 2.31 2.93 -0.36", "O 2.85 0.26 -2.44", "O 2.76 0.35 2.54", "Hf -1.62 -3.16 -1.76", "O -0.98 -3.89 0.11", "O -0.51 3.41 2.13", "O -2.93 2.89 -0.43", "O 4.12 0.94 0.12", "Hf -1.56 1.98 3.41", "O 2.14 3.06 2.21", "O 2.20 -2.20 -3.07", "O -3.25 -2.11 2.18"], "highest_saddle": ["C 0.00 0.00 0.00", "O -1.17 -0.23 -0.53", "O 0.29 1.04 0.72", "O 0.96 -0.72 -0.53", "O -0.16 -1.11 1.71", "O 0.54 1.75 -1.50", "Hf -0.65 -2.35 -0.05", "Hf 2.36 0.90 -0.16", "Hf -1.04 0.68 2.52", "Hf -0.85 0.83 -2.84", "O 2.58 -0.23 1.66", "O -1.98 2.11 1.14", "Hf -0.58 3.13 -0.19", "O -2.71 -0.27 1.70", "O -2.10 1.97 -1.43", "Hf -3.28 0.80 -0.08", "O -0.01 -0.96 -3.31", "Hf 1.73 -1.96 2.39", "O 0.55 -3.27 -1.45", "O 0.66 -3.42 1.11", "O -2.02 -3.04 1.18", "O -2.14 -2.92 -1.39", "O 3.78 -0.25 -0.87", "Hf 1.76 -2.02 -2.82", "O 0.50 1.77 3.45", "O 3.23 2.18 1.14", "O -3.95 -0.94 -0.84", "O 3.22 2.20 -1.46", "O 2.57 -0.24 -3.35", "O 0.08 3.89 1.64", "O -2.60 -0.24 -3.34", "O 1.20 4.05 -0.88", "O 1.16 -0.94 4.15", "O 0.66 1.72 -4.01", "O 3.09 -2.86 -1.43", "Hf 1.72 3.11 -2.74"]}, "warnings_in_any_run_including_those_set_aside": {"cutoff_below_recommended": "The cutoff of 420 eV is below the recommended 500 eV.", "changed_orbitals": "An atom's p, d or f electrons moved to other orbitals or atoms between two SCF runs.", "neb_end_point": "The last end point is at least 0.055 eV higher than another geometry on the same side of the energy maximum, so the barrier from this end point is underestimated.", "lost_moment": "An atom or the cell lost its initial magnetic moment."}, "run_times": ["a first look at one charge, with several r²SCAN relaxations side by side, in our DFT code (97 atoms): 1,207 s on 16 vCPUs (AMD EPYC).", "a stretch of the search, which is many r²SCAN relaxations and elastic bands, in our DFT code, 6 runs (97 to 289 atoms): 4,362 to 6,504 s each on 16 vCPUs (AMD EPYC).", "r²SCAN single point, in our DFT code, 2 runs (97 atoms): 35 to 41 s each on 16 vCPUs (AMD EPYC).", "r²SCAN single point, at the higher cutoff and on the finer mesh, in our DFT code, 6 runs (289 atoms): 181 to 304 s each on 16 vCPUs (AMD EPYC).", "relaxations in r²SCAN and then in HSE06, in our DFT code, 3 runs (97 atoms): 137 to 146 s each on 16 vCPUs (AMD EPYC).", "elastic bands in r²SCAN and then in HSE06, with their ends' relaxations, in our DFT code, 3 runs (97 atoms): 563 to 683 s each on 16 vCPUs (AMD EPYC).", "HSE06 single point, in our DFT code (97 atoms): 112 s on 16 vCPUs (AMD EPYC).", "r²SCAN single points that test a closed shell against spin-polarised states, in our DFT code, 3 runs (97 to 289 atoms): 95 to 269 s each on 16 vCPUs (AMD EPYC)."]}